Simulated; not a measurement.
{"formula": "Cu2PtF6", "space_group": "C2/c", "property": "Bader charges", "method": {"name": "r²SCAN+U+rVV10 (U = 3 eV on Cu), with Bader's analysis of the density", "program": "our DFT code", "known_error": "In our tests on over 100 crystals, our DFT code's and VASP's mean charges of an element differed by 0.01 e in the median, and by about 0.3 e at most, in perchlorates, where our DFT code's match a calculation with all the electrons."}, "notes": ["Sites are numbered by element in the order of the structure's list, and are given only where an element's atoms differ by 0.05 e or more.", "A Bader charge is not an oxidation state: in a salt it's usually smaller, and in an alloy it also counts how the atoms share the space.", "Our own script averages the atoms' charges, and gives any maximum of the density on a bond between two like atoms of a non-metal or metalloid to those atoms.", "Electrons between the atoms, as in an electride, count as an atom's unless the density has a maximum there.", "The values leave out spin–orbit coupling.", "The remaining notes are on the crystal's structure and ground state.", "r²SCAN+U+rVV10 can choose the wrong magnetic order, or give one to a crystal that really has none."], "caution": "The crystal's structure or ground state is in some doubt; see the notes after the results.", "structure": {"cell": {"a": 10.142, "b": 8.119, "c": 5.495, "beta": 102.52}, "sites": [["Cu", "8f", 0.1311, 0.1497, 0.1199], ["Pt", "4e", 0, 0.5192, 0.25], ["F", "8f", 0.138, 0.3467, 0.3218], ["F", "8f", 0.137, 0.3023, 0.8345], ["F", "8f", 0.1176, 0.0368, 0.4166]], "relaxed_in": "r²SCAN+U+rVV10 (U = 3 eV on Cu)", "starting_structure": "a calculated one from the Alexandria database"}, "values": {"mean_charges_e": {"Cu": 1.36, "Pt": 1.23, "F": -0.66}, "charges_of_unlike_sites_e": {"F1": -0.61, "F2": -0.65, "F3": -0.71}, "mean_basin_volumes_Å3": {"Cu": 10.2, "Pt": 15.7, "F": 12.4}}, "ground_state": {"method": "r²SCAN+U+rVV10", "program": "our DFT code", "energy_above_hull_meV_per_atom": 114, "magnetic_order": "ferromagnetic", "kind_of_order_is_decided_in_this_method": false}, "notes_on_the_results": {"notes": ["The remaining notes are on the crystal's structure and ground state.", "The crystal's relaxation moved far from the starting structure.", "The magnetic order is undecided, since the lowest states are too close to rank with confidence.", "The crystal comes out as a metal with its U, which suits insulators: a U favours moments, and an order of charges or orbitals that would open a gap can be missed."]}, "run_times": {"this_property": ["Our DFT code, r²SCAN+U+rVV10 single point with Bader charges (18 atoms, 432 k-points, spin-polarised): 94 s on 16 vCPUs (AMD EPYC)."]}}